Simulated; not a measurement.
{"material": "amorphous Tm₀.₈Nb₀.₂O₁.₇ on InP", "family": "amorphous insulators on silicon, germanium and other cubic channels", "design": {"channel": "InP", "host": "Tm", "guest": "Nb", "share": 0.2, "nitrogen": 0}, "what": "one periodic stack of amorphous Tm₀.₈Nb₀.₂O₁.₇ and InP(001), with two interfaces", "formula": "In48Nb10Tm40O97P40", "method": "A stack is periodic, with two abrupt interfaces on InP(001), and has no native oxide, interlayer, hydrogen or fixed charge. Both of the channel's faces end in In. The insulator has just enough extra anions to take the electrons of the faces' cut bonds. The insulator was melted and quenched between the faces by the learned potential PET-MAD, with every mass set to 25 u, under restraints that keep the channel whole, its back bonds free of anions, the anions apart and the film unpolarised. Then r²SCAN relaxed it for up to about eight steps at one k-point, with the channel's inner planes held, and lined up the two sides by the potentials at their atoms. The insulator's edges are medians over 6 cells of the glass alone, which PET-MAD quenched and r²SCAN relaxed. They are from PBE0 with 1/ε∞ of exact exchange, in one snapshot of PET-MAD's zero-point and 300 K vibrations. The channel's edges are HSE06's at r²SCAN's lattice, with the valence edge raised as spin–orbit coupling raises r²SCAN's. The code is our DFT code, but for the channel's lattice and spin–orbit shift and the glass's ε∞, which are VASP's.", "check_against_measurements": {"summary": "This method failed its check, against internal photoemission from one group on 12 channels and photoemission from seven groups on silicon. Between channels, a change in the insulator's conduction edge over the channel's valence edge was 0.68 eV off (root mean square), where 0.5 was allowed and predicting no change gives 0.70. A change of insulator was 0.69 eV off for electrons, against 0.64, and 0.87 for holes, against 0.92. Without silica, both were about twice as far off as predicting no change. Against internal photoemission, the conduction edges of insulators other than silica lay 0.5 eV too low on silicon, on average, and 0.5 eV too high on germanium. Barriers for holes were 0.7 eV too high on average, and Al₂O₃'s and HfO₂'s on silicon 0.9 to 2.3 eV too high. Nine of the alloy channels weren't compared, SiGe among them. The channel's gap, which the barrier for electrons subtracts, is unchecked, as are the density, the permittivity and the bonds.", "properties": {}}, "known_limit": "Where our DFT code holds a lanthanide's 4f shell in the core, it uses pslibrary's PAW files with an added f projector. That projector was set by agreement with VASP, so a repeat in VASP isn't wholly independent.", "caveats": ["The potential feels no long-range field, and it sets where the ions near the interface end up, and so the interface's dipole. Melting eight pairs again in r²SCAN moved their mean barriers by up to 0.7 eV, and the standard errors leave that out.", "A stack has a gap if r²SCAN gives it over 0.3 eV at its one k-point. The others are averaged in, and the mean is unsound if they are the majority.", "The learned potential treated Tm as Lu. DFT has Tm with its 4f shell in the core, so the edges leave out any 4f levels.", "By our own rule, a cell is partly crystallised if its cations' strongest Bragg peak is over half a perfect crystal's. Glassy ones have 0.15 to 0.4 of it, and some lie between.", "The hybrid's gaps of these glasses can miss those of real films by about 2 eV either way. Silica's is 9.9 eV against a measured 8.9 (Afanas'ev and Stesmans, 2000)."], "this_stack": {"electron_barrier_ev": 2.16, "hole_barrier_ev": 1.825, "r2scan_gap_at_one_k_point_ev": 1.644}, "mean_of_all_stacks": {"electron_barrier_ev": 2.134, "hole_barrier_ev": 1.851, "percent_with_a_gap": 100.0}, "partly_crystallised": false, "strongest_bragg_peak_of_the_cations": 0.215, "mean_atom_of_the_channel_faces": {"bonds_to_insulator_anions": 2.375, "bonds_to_insulator_cations": 0.125, "bonds_along_the_face": 0.0, "share_with_under_four_bonds": 0.0}, "largest_force_left_ev_angstrom": 0.825, "quench_ps": 13.8, "structure_from_learned_potential": {"lattice_angstrom": [[11.81, 0.0, 0.0], [0.0, 11.81, 0.0], [0.0, 0.0, 31.866]], "sites_fractional": [["In", 0.0267, 0.9908, 0.4707], ["In", 0.2506, 0.2682, 0.47], ["In", 0.987, 0.4798, 0.4534], ["In", 0.2613, 0.7204, 0.4577], ["In", 0.4662, 0.9751, 0.4567], ["In", 0.7592, 0.263, 0.4588], ["In", 0.5129, 0.4651, 0.4797], ["In", 0.7698, 0.7472, 0.4696], ["P", 0.1308, 0.3709, 0.4125], ["P", 0.3628, 0.1294, 0.4175], ["P", 0.1349, 0.8656, 0.4189], ["P", 0.39, 0.5984, 0.4157], ["P", 0.6225, 0.3772, 0.4173], ["P", 0.8869, 0.1175, 0.4221], ["P", 0.6332, 0.8785, 0.4194], ["P", 0.8708, 0.6255, 0.4143], ["In", 0.9982, 0.2452, 0.3703], ["In", 0.2477, 0.9986, 0.3701], ["In", 0.0014, 0.7513, 0.3708], ["In", 0.2525, 0.502, 0.3683], ["In", 0.4974, 0.2471, 0.3716], ["In", 0.7527, 0.003, 0.3716], ["In", 0.5004, 0.7467, 0.3726], ["In", 0.7451, 0.5002, 0.3696], ["P", 0.125, 0.125, 0.3243], ["P", 0.375, 0.375, 0.3243], ["P", 0.125, 0.625, 0.3243], ["P", 0.375, 0.875, 0.3243], ["P", 0.625, 0.125, 0.3243], ["P", 0.875, 0.375, 0.3243], ["P", 0.625, 0.625, 0.3243], ["P", 0.875, 0.875, 0.3243], ["In", 0.0, 0.0, 0.278], ["In", 0.25, 0.25, 0.278], ["In", 0.0, 0.5, 0.278], ["In", 0.25, 0.75, 0.278], ["In", 0.5, 0.0, 0.278], ["In", 0.75, 0.25, 0.278], ["In", 0.5, 0.5, 0.278], ["In", 0.75, 0.75, 0.278], ["P", 0.125, 0.375, 0.2316], ["P", 0.375, 0.125, 0.2316], ["P", 0.125, 0.875, 0.2316], ["P", 0.375, 0.625, 0.2316], ["P", 0.625, 0.375, 0.2316], ["P", 0.875, 0.125, 0.2316], ["P", 0.625, 0.875, 0.2316], ["P", 0.875, 0.625, 0.2316], ["In", 0.0, 0.25, 0.1853], ["In", 0.25, 0.0, 0.1853], ["In", 0.0, 0.75, 0.1853], ["In", 0.25, 0.5, 0.1853], ["In", 0.5, 0.25, 0.1853], ["In", 0.75, 0.0, 0.1853], ["In", 0.5, 0.75, 0.1853], ["In", 0.75, 0.5, 0.1853], ["P", 0.125, 0.125, 0.139], ["P", 0.375, 0.375, 0.139], ["P", 0.125, 0.625, 0.139], ["P", 0.375, 0.875, 0.139], ["P", 0.625, 0.125, 0.139], ["P", 0.875, 0.375, 0.139], ["P", 0.625, 0.625, 0.139], ["P", 0.875, 0.875, 0.139], ["In", 0.9987, 0.0042, 0.093], ["In", 0.2442, 0.2588, 0.0905], ["In", 0.9977, 0.5078, 0.0921], ["In", 0.2443, 0.7484, 0.0887], ["In", 0.4892, 0.0109, 0.0969], ["In", 0.7385, 0.2606, 0.0937], ["In", 0.4938, 0.5, 0.0902], ["In", 0.7466, 0.7522, 0.097], ["P", 0.1273, 0.3928, 0.0406], ["P", 0.3701, 0.1258, 0.0463], ["P", 0.1011, 0.8724, 0.0417], ["P", 0.3725, 0.6205, 0.0397], ["P", 0.6025, 0.3587, 0.0408], ["P", 0.885, 0.1541, 0.0511], ["P", 0.6251, 0.889, 0.0574], ["P", 0.8586, 0.6284, 0.0495], ["In", 0.9597, 0.3101, 0.0014], ["In", 0.2455, 0.9928, 0.0042], ["In", 0.9368, 0.7755, 0.9987], ["In", 0.2492, 0.4934, 0.9833], ["In", 0.5131, 0.1904, 0.9906], ["In", 0.7529, 0.0233, 0.0179], ["In", 0.4921, 0.7857, 0.0116], ["In", 0.7256, 0.5031, 0.006], ["Tm", 0.3835, 0.6833, 0.7039], ["O", 0.1448, 0.096, 0.8], ["O", 0.0353, 0.6399, 0.78], ["Nb", 0.7879, 0.7512, 0.5921], ["O", 0.1365, 0.1322, 0.4936], ["O", 0.7508, 0.7325, 0.7934], ["O", 0.6616, 0.1695, 0.501], ["O", 0.1768, 0.3272, 0.7626], ["O", 0.9808, 0.5779, 0.5077], ["O", 0.3326, 0.8928, 0.5848], ["Tm", 0.6947, 0.9153, 0.9332], ["O", 0.2219, 0.1291, 0.9612], ["Tm", 0.1778, 0.1596, 0.6529], ["Tm", 0.4886, 0.1838, 0.5314], ["Tm", 0.7619, 0.5513, 0.6607], ["O", 0.9736, 0.4314, 0.8946], ["Tm", 0.1274, 0.5181, 0.5426], ["O", 0.3255, 0.1841, 0.5708], ["O", 0.4478, 0.8054, 0.879], ["O", 0.7365, 0.7838, 0.8924], ["Tm", 0.5476, 0.144, 0.7675], ["O", 0.1382, 0.3661, 0.5099], ["O", 0.6868, 0.5909, 0.9529], ["O", 0.8837, 0.3622, 0.493], ["O", 0.1445, 0.009, 0.6146], ["O", 0.2884, 0.2976, 0.8507], ["O", 0.6641, 0.435, 0.7858], ["O", 0.1497, 0.066, 0.7085], ["O", 0.3205, 0.2734, 0.6615], ["O", 0.6324, 0.0425, 0.5645], ["O", 0.9003, 0.4492, 0.671], ["O", 0.682, 0.5497, 0.8678], ["O", 0.457, 0.2907, 0.7487], ["O", 0.4964, 0.7339, 0.5683], ["Tm", 0.731, 0.1862, 0.5777], ["Nb", 0.9804, 0.2726, 0.8926], ["O", 0.3169, 0.6839, 0.6433], ["O", 0.9127, 0.2204, 0.7238], ["O", 0.6938, 0.0382, 0.8836], ["O", 0.076, 0.5662, 0.7035], ["O", 0.044, 0.8086, 0.8451], ["O", 0.9072, 0.1382, 0.7994], ["O", 0.9285, 0.9884, 0.869], ["O", 0.5533, 0.343, 0.8697], ["O", 0.0409, 0.3241, 0.83], ["O", 0.7106, 0.575, 0.595], ["Tm", 0.8394, 0.5549, 0.9182], ["O", 0.9874, 0.4762, 0.5859], ["O", 0.2556, 0.7363, 0.7461], ["O", 0.637, 0.0776, 0.9725], ["Tm", 0.0429, 0.6005, 0.637], ["Nb", 0.6142, 0.4346, 0.5908], ["O", 0.2925, 0.0555, 0.8831], ["Tm", 0.0146, 0.3915, 0.7193], ["O", 0.1886, 0.8404, 0.9058], ["O", 0.0454, 0.206, 0.5858], ["O", 0.6674, 0.8212, 0.6151], ["Tm", 0.7379, 0.9981, 0.5104], ["Tm", 0.3374, 0.7609, 0.9293], ["O", 0.2698, 0.3635, 0.9326], ["Nb", 0.5822, 0.4637, 0.8368], ["O", 0.5434, 0.7986, 0.713], ["Tm", 0.2172, 0.839, 0.6324], ["Tm", 0.5197, 0.9134, 0.5855], ["O", 0.0833, 0.3048, 0.6672], ["O", 0.4097, 0.8127, 0.48], ["O", 0.8389, 0.146, 0.63], ["Tm", 0.8537, 0.795, 0.8434], ["Tm", 0.8334, 0.4999, 0.5418], ["Tm", 0.2432, 0.9363, 0.7435], ["Tm", 0.1209, 0.971, 0.8623], ["O", 0.8923, 0.8682, 0.5819], ["O", 0.513, 0.998, 0.6456], ["O", 0.4166, 0.5036, 0.7112], ["O", 0.4236, 0.589, 0.5153], ["O", 0.6405, 0.4434, 0.5304], ["Nb", 0.0303, 0.7213, 0.7254], ["O", 0.9499, 0.6829, 0.9447], ["Tm", 0.0133, 0.2412, 0.5222], ["Tm", 0.5739, 0.1675, 0.8735], ["O", 0.251, 0.8984, 0.8131], ["O", 0.5556, 0.2778, 0.5856], ["O", 0.857, 0.4273, 0.9724], ["Tm", 0.775, 0.1242, 0.6934], ["Tm", 0.5835, 0.6785, 0.9059], ["O", 0.0803, 0.9413, 0.5342], ["O", 0.0775, 0.7688, 0.6714], ["Tm", 0.5804, 0.4101, 0.7188], ["O", 0.4689, 0.4912, 0.5972], ["O", 0.2449, 0.4774, 0.5903], ["Tm", 0.9758, 0.0307, 0.5886], ["O", 0.4846, 0.086, 0.8273], ["Tm", 0.8054, 0.281, 0.7783], ["O", 0.881, 0.8819, 0.4889], ["Tm", 0.7896, 0.5822, 0.766], ["Tm", 0.0797, 0.6953, 0.8998], ["Tm", 0.3492, 0.627, 0.5822], ["O", 0.6313, 0.0141, 0.7242], ["O", 0.8711, 0.7151, 0.7218], ["O", 0.682, 0.2491, 0.7294], ["O", 0.8592, 0.9807, 0.7171], ["Tm", 0.0191, 0.7665, 0.534], ["O", 0.4117, 0.0237, 0.7433], ["Tm", 0.2497, 0.0251, 0.5519], ["Nb", 0.2791, 0.1957, 0.9147], ["O", 0.1101, 0.704, 0.5883], ["Nb", 0.4893, 0.9435, 0.6986], ["O", 0.6856, 0.1793, 0.8154], ["O", 0.4244, 0.5949, 0.9198], ["O", 0.6407, 0.4149, 0.6519], ["O", 0.8204, 0.6916, 0.5366], ["Nb", 0.519, 0.7238, 0.5102], ["O", 0.2093, 0.6093, 0.9369], ["O", 0.8765, 0.6781, 0.6332], ["O", 0.5618, 0.8058, 0.9533], ["O", 0.6356, 0.8451, 0.5185], ["O", 0.1185, 0.1795, 0.8805], ["O", 0.8277, 0.9027, 0.9784], ["O", 0.9047, 0.4393, 0.775], ["Tm", 0.7409, 0.8614, 0.7439], ["O", 0.9171, 0.6254, 0.8609], ["O", 0.4198, 0.0239, 0.5177], ["O", 0.4414, 0.1891, 0.9279], ["O", 0.1749, 0.5859, 0.8505], ["O", 0.1862, 0.6788, 0.513], ["Tm", 0.3559, 0.339, 0.602], ["O", 0.4435, 0.5319, 0.8333], ["O", 0.9879, 0.2247, 0.947], ["O", 0.7791, 0.9447, 0.804], ["Nb", 0.1717, 0.2465, 0.8155], ["O", 0.8431, 0.2249, 0.8733], ["O", 0.4097, 0.3202, 0.4966], ["Tm", 0.3185, 0.3575, 0.7197], ["Tm", 0.3141, 0.495, 0.8839], ["O", 0.3348, 0.8826, 0.6864], ["Tm", 0.0136, 0.5078, 0.8278], ["O", 0.3496, 0.8649, 0.9841], ["O", 0.6779, 0.5647, 0.7172], ["Tm", 0.3927, 0.9461, 0.8467], ["Tm", 0.999, 0.0594, 0.7472], ["O", 0.066, 0.8648, 0.7535], ["O", 0.788, 0.3569, 0.5846], ["Tm", 0.944, 0.3231, 0.6235], ["Nb", 0.8128, 0.0653, 0.8404], ["O", 0.6266, 0.6367, 0.4799], ["Tm", 0.1758, 0.7323, 0.8066], ["O", 0.8696, 0.1085, 0.5389]]}, "structure_after_r2scan": {"lattice_angstrom": [[11.81, 0.0, 0.0], [0.0, 11.81, 0.0], [0.0, 0.0, 31.866]], "sites_fractional": [["In", 0.023, 0.9966, 0.4705], ["In", 0.2635, 0.2605, 0.4747], ["In", 0.9787, 0.477, 0.4492], ["In", 0.2683, 0.717, 0.4555], ["In", 0.4745, 0.9689, 0.4604], ["In", 0.7643, 0.2495, 0.4624], ["In", 0.5303, 0.4485, 0.4842], ["In", 0.7686, 0.7403, 0.4692], ["P", 0.1377, 0.3673, 0.4173], ["P", 0.3691, 0.1247, 0.4206], ["P", 0.1354, 0.8658, 0.42], ["P", 0.3939, 0.5932, 0.4137], ["P", 0.6277, 0.3669, 0.4192], ["P", 0.8911, 0.117, 0.4201], ["P", 0.6345, 0.8732, 0.4199], ["P", 0.8675, 0.6247, 0.4117], ["In", 0.0028, 0.2481, 0.3713], ["In", 0.2487, 0.9992, 0.3715], ["In", 0.0033, 0.7528, 0.3708], ["In", 0.2504, 0.5005, 0.3689], ["In", 0.4972, 0.2452, 0.3723], ["In", 0.7529, 0.0016, 0.3727], ["In", 0.4992, 0.7462, 0.3729], ["In", 0.7409, 0.4957, 0.3697], ["P", 0.125, 0.125, 0.3243], ["P", 0.375, 0.375, 0.3243], ["P", 0.125, 0.625, 0.3243], ["P", 0.375, 0.875, 0.3243], ["P", 0.625, 0.125, 0.3243], ["P", 0.875, 0.375, 0.3243], ["P", 0.625, 0.625, 0.3243], ["P", 0.875, 0.875, 0.3243], ["In", 0.0, 0.0, 0.278], ["In", 0.25, 0.25, 0.278], ["In", 0.0, 0.5, 0.278], ["In", 0.25, 0.75, 0.278], ["In", 0.5, 0.0, 0.278], ["In", 0.75, 0.25, 0.278], ["In", 0.5, 0.5, 0.278], ["In", 0.75, 0.75, 0.278], ["P", 0.125, 0.375, 0.2316], ["P", 0.375, 0.125, 0.2316], ["P", 0.125, 0.875, 0.2316], ["P", 0.375, 0.625, 0.2316], ["P", 0.625, 0.375, 0.2316], ["P", 0.875, 0.125, 0.2316], ["P", 0.625, 0.875, 0.2316], ["P", 0.875, 0.625, 0.2316], ["In", 0.0, 0.25, 0.1853], ["In", 0.25, 0.0, 0.1853], ["In", 0.0, 0.75, 0.1853], ["In", 0.25, 0.5, 0.1853], ["In", 0.5, 0.25, 0.1853], ["In", 0.75, 0.0, 0.1853], ["In", 0.5, 0.75, 0.1853], ["In", 0.75, 0.5, 0.1853], ["P", 0.125, 0.125, 0.139], ["P", 0.375, 0.375, 0.139], ["P", 0.125, 0.625, 0.139], ["P", 0.375, 0.875, 0.139], ["P", 0.625, 0.125, 0.139], ["P", 0.875, 0.375, 0.139], ["P", 0.625, 0.625, 0.139], ["P", 0.875, 0.875, 0.139], ["In", 0.0008, 0.0009, 0.092], ["In", 0.2488, 0.2541, 0.0909], ["In", 0.9994, 0.5039, 0.0905], ["In", 0.2477, 0.7445, 0.0883], ["In", 0.4955, 0.0043, 0.0953], ["In", 0.7446, 0.2543, 0.0924], ["In", 0.4964, 0.4973, 0.0897], ["In", 0.748, 0.7508, 0.0961], ["P", 0.125, 0.3774, 0.0405], ["P", 0.3746, 0.1224, 0.0464], ["P", 0.1033, 0.8661, 0.0412], ["P", 0.3718, 0.6122, 0.0381], ["P", 0.6057, 0.3515, 0.0407], ["P", 0.8833, 0.1415, 0.0468], ["P", 0.6278, 0.8827, 0.0531], ["P", 0.857, 0.6235, 0.0484], ["In", 0.9697, 0.2858, 0.9954], ["In", 0.2499, 0.986, 0.0049], ["In", 0.934, 0.7721, 0.9979], ["In", 0.2462, 0.4753, 0.9845], ["In", 0.522, 0.183, 0.9913], ["In", 0.7528, 0.0125, 0.0094], ["In", 0.4954, 0.7706, 0.0081], ["In", 0.734, 0.488, 0.0039], ["Tm", 0.3686, 0.6831, 0.705], ["O", 0.2275, 0.1297, 0.7874], ["O", 0.0144, 0.6621, 0.7845], ["Nb", 0.7757, 0.7511, 0.5878], ["O", 0.1408, 0.1314, 0.4951], ["O", 0.7607, 0.7361, 0.7924], ["O", 0.6681, 0.1529, 0.5039], ["O", 0.1943, 0.3602, 0.7536], ["O", 0.9872, 0.5757, 0.5023], ["O", 0.3214, 0.8822, 0.591], ["Tm", 0.6868, 0.9009, 0.9224], ["O", 0.2275, 0.1239, 0.962], ["Tm", 0.1953, 0.1787, 0.6369], ["Tm", 0.4921, 0.1629, 0.5399], ["Tm", 0.7684, 0.5605, 0.6583], ["O", 0.996, 0.4144, 0.8911], ["Tm", 0.1278, 0.5223, 0.5399], ["O", 0.318, 0.168, 0.5718], ["O", 0.5252, 0.9114, 0.8771], ["O", 0.7426, 0.7616, 0.889], ["Tm", 0.5634, 0.1559, 0.7664], ["O", 0.1801, 0.3553, 0.5243], ["O", 0.6942, 0.5615, 0.9478], ["O", 0.8931, 0.3567, 0.4927], ["O", 0.1427, 0.0124, 0.61], ["O", 0.3166, 0.3633, 0.837], ["O", 0.6666, 0.4012, 0.788], ["O", 0.1801, 0.0624, 0.6946], ["O", 0.3287, 0.3014, 0.6422], ["O", 0.6294, 0.0411, 0.5706], ["O", 0.9194, 0.4715, 0.6671], ["O", 0.743, 0.5294, 0.8639], ["O", 0.4589, 0.281, 0.7355], ["O", 0.4738, 0.7304, 0.5676], ["Tm", 0.7391, 0.1936, 0.5727], ["Nb", 0.0071, 0.2559, 0.8817], ["O", 0.2878, 0.7064, 0.6477], ["O", 0.9186, 0.2353, 0.7109], ["O", 0.7506, 0.0341, 0.8805], ["O", 0.0848, 0.5824, 0.7032], ["O", 0.0525, 0.8275, 0.8545], ["O", 0.9413, 0.139, 0.7863], ["O", 0.9898, 0.0745, 0.8678], ["O", 0.6408, 0.3109, 0.883], ["O", 0.0721, 0.3237, 0.8232], ["O", 0.7106, 0.5766, 0.5909], ["Tm", 0.8684, 0.5368, 0.9194], ["O", 0.9926, 0.4697, 0.5822], ["O", 0.2265, 0.7218, 0.7458], ["O", 0.6387, 0.072, 0.9632], ["Tm", 0.0496, 0.606, 0.6343], ["Nb", 0.6137, 0.43, 0.5919], ["O", 0.3248, 0.0405, 0.8878], ["Tm", 0.0323, 0.4064, 0.7172], ["O", 0.2017, 0.8533, 0.917], ["O", 0.052, 0.2087, 0.5892], ["O", 0.6547, 0.8005, 0.6179], ["Tm", 0.7494, 0.9765, 0.5206], ["Tm", 0.3883, 0.8456, 0.9182], ["O", 0.2984, 0.3538, 0.9347], ["Nb", 0.6372, 0.4272, 0.8459], ["O", 0.5388, 0.7766, 0.7122], ["Tm", 0.2221, 0.8852, 0.6493], ["Tm", 0.5192, 0.9024, 0.5888], ["O", 0.1052, 0.3165, 0.6662], ["O", 0.42, 0.8018, 0.4782], ["O", 0.8449, 0.1442, 0.6255], ["Tm", 0.872, 0.7729, 0.8435], ["Tm", 0.8372, 0.4965, 0.5421], ["Tm", 0.2555, 0.9733, 0.7504], ["Tm", 0.1505, 0.9771, 0.8711], ["O", 0.8499, 0.8928, 0.5744], ["O", 0.5072, 0.9762, 0.652], ["O", 0.4256, 0.5093, 0.7092], ["O", 0.4278, 0.5759, 0.5108], ["O", 0.6586, 0.4243, 0.5301], ["Nb", 0.0551, 0.7368, 0.7234], ["O", 0.9712, 0.6701, 0.9491], ["Tm", 0.0269, 0.2468, 0.5254], ["Tm", 0.6005, 0.141, 0.8839], ["O", 0.2595, 0.9069, 0.8179], ["O", 0.5722, 0.271, 0.5863], ["O", 0.8725, 0.4158, 0.9736], ["Tm", 0.775, 0.1265, 0.6878], ["Tm", 0.5986, 0.65, 0.9013], ["O", 0.0727, 0.9393, 0.5325], ["O", 0.0746, 0.7871, 0.6682], ["Tm", 0.5907, 0.4126, 0.7196], ["O", 0.4711, 0.4831, 0.5888], ["O", 0.2371, 0.5158, 0.5917], ["Tm", 0.9713, 0.03, 0.5886], ["O", 0.4984, 0.1454, 0.83], ["Tm", 0.8259, 0.2799, 0.7738], ["O", 0.8811, 0.8771, 0.4854], ["Tm", 0.8293, 0.5993, 0.7622], ["Tm", 0.1058, 0.6991, 0.9064], ["Tm", 0.2983, 0.6894, 0.5821], ["O", 0.6497, 0.0027, 0.7255], ["O", 0.8894, 0.7343, 0.7203], ["O", 0.69, 0.2491, 0.7263], ["O", 0.8776, 0.9938, 0.7087], ["Tm", 0.0154, 0.7635, 0.5268], ["O", 0.4447, 0.0026, 0.7597], ["Tm", 0.2447, 0.01, 0.5509], ["Nb", 0.2966, 0.1936, 0.9186], ["O", 0.0964, 0.7028, 0.5815], ["Nb", 0.5068, 0.9264, 0.7062], ["O", 0.72, 0.1478, 0.8062], ["O", 0.4095, 0.6748, 0.8976], ["O", 0.6428, 0.4255, 0.652], ["O", 0.8335, 0.6888, 0.5341], ["Nb", 0.5167, 0.7078, 0.5118], ["O", 0.2135, 0.5719, 0.9342], ["O", 0.8775, 0.6897, 0.6267], ["O", 0.5614, 0.7828, 0.9483], ["O", 0.6434, 0.8257, 0.528], ["O", 0.1761, 0.2002, 0.8756], ["O", 0.8217, 0.8878, 0.9715], ["O", 0.924, 0.4409, 0.7735], ["Tm", 0.7843, 0.8749, 0.7475], ["O", 0.9538, 0.6238, 0.8681], ["O", 0.4236, 0.0025, 0.5222], ["O", 0.4601, 0.1865, 0.9294], ["O", 0.1878, 0.6013, 0.8478], ["O", 0.196, 0.6889, 0.5127], ["Tm", 0.3341, 0.3646, 0.5798], ["O", 0.5107, 0.5097, 0.8601], ["O", 0.9957, 0.2163, 0.9376], ["O", 0.8547, 0.9347, 0.8058], ["Nb", 0.2159, 0.2808, 0.806], ["O", 0.8682, 0.2512, 0.8525], ["O", 0.4179, 0.3126, 0.5075], ["Tm", 0.3271, 0.3626, 0.7043], ["Tm", 0.3253, 0.5176, 0.8824], ["O", 0.3433, 0.8834, 0.7012], ["Tm", 0.0329, 0.5071, 0.8286], ["O", 0.3797, 0.8877, 0.9837], ["O", 0.707, 0.553, 0.7191], ["Tm", 0.4199, 0.988, 0.8324], ["Tm", 0.0172, 0.0778, 0.7313], ["O", 0.0836, 0.8896, 0.7503], ["O", 0.7971, 0.3588, 0.5886], ["Tm", 0.947, 0.323, 0.6274], ["Nb", 0.8526, 0.076, 0.8342], ["O", 0.6347, 0.6265, 0.4833], ["Tm", 0.1659, 0.7503, 0.8089], ["O", 0.8849, 0.1139, 0.5362]]}, "definitions": "The barrier for holes is the channel's valence edge less the insulator's, and that for electrons is the insulator's conduction edge less the channel's. By our own rule, the glass's valence edge passes over one filled level for every 20 anions, which in oxides usually puts it 0.2 to 0.7 eV under the highest, and with nitrogen can put it further. Its conduction edge passes over up to as many empty levels that are spread over fewer than ten atoms.", "run_times": ["r²SCAN and HSE06 on the channel's crystal in our DFT code (8 atoms): 28 s on 16 vCPUs (AMD EPYC).", "melt, quench and vibrations of the glass with PET-MAD, 6 runs (97 atoms): 1,325 to 2,399 s each on 4 vCPUs (AMD EPYC, Intel Xeon).", "r²SCAN relaxation of the glass in our DFT code, 6 runs (97 atoms): 447 to 767 s each on 16 vCPUs (AMD EPYC, Intel Xeon).", "levels of the glass in our DFT code, once with HSE06 and twice with dielectric-dependent PBE0, 6 runs (97 atoms): 225 to 471 s each on 16 vCPUs (AMD EPYC, Intel Xeon).", "melt and quench of the insulator on the channel with PET-MAD, 10 runs (235 atoms): 542 to 2,800 s each on 16 vCPUs (AMD EPYC, Intel Xeon).", "r²SCAN relaxation of the stack in our DFT code, 10 runs (235 atoms): 263 to 876 s each on 16 vCPUs (AMD EPYC, Intel Xeon)."]}